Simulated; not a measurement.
{"formula": "HfZr2Pd4Sb4", "space_group": "I-42m", "property": "lattice thermal conductivity", "of": {"temperature_K": 600}, "method": {"name": "the phonons' Boltzmann equation with three-phonon, four-phonon and isotope scattering, and wave-like tunnelling between branches, on forces from r²SCAN", "program": "The DFT code, phono3py 4.13 and FourPhonon 1.3, with our own scripts for the force constants", "known_error": "In our test of r²SCAN near 300 K on 44 crystals that are bonded in three dimensions, it lay typically 13% above single crystals' measured values and 50% above polycrystals', and one in ten was off by a factor of 2."}, "notes": ["Hf and Zr are ordered here on sites with like surroundings, over which a real sample may mix them at random. The conductivity is the ordered model's. Scattering by disorder is left out, so the disordered alloy's may be several times lower, above all where it mixes unlike masses.", "The conductivity is a mean over directions, for the perfect lattice as it is at 0 K, whether or not that survives to this temperature.", "The force constants were fitted to the forces in 126 randomly displaced supercells, with Born charges found by perturbation theory with r²SCAN.", "The strongest bonds set the cubic forces' share, which says little of a loosely held atom.", "The carriers' medians are weighted by the heat that each mode carries, and that of the free path needn't be the product of the other two. These medians follow whichever modes still carry the heat, so more scattering can raise them.", "Branches are counted from the lowest at each wavevector.", "The phonons' mesh has 810 wavevectors, and a listed mode's share of the heat is that of all its equivalent wavevectors together. The modes nearest Γ also stand for the longer waves that the mesh misses, so their shares, and those of the lowest frequencies, depend on the mesh.", "Tunnelling between branches is in the conductivity, and is left out of the shares of the heat and of the medians.", "An element's sites are numbered in the order in which the structure lists them.", "Wavevectors q are in the reciprocal axes of the conventional cell.", "The values leave out spin–orbit coupling."], "caution": "The crystal's structure or ground state is in some doubt; see the notes after the results.", "values": {"conductivity_W_per_m_K": 3.5, "conductivity_by_axis_W_per_m_K": {"a": 3.5, "b": 3.5, "c": 3.6}, "isotopically_pure_conductivity_W_per_m_K": 3.5, "conductivity_in_100_nm_grains_W_per_m_K": 2.3, "frequency_below_which_heat_is_carried_in_100_nm_grains_cm-1": {"50%": 52, "90%": 120}, "percent_of_heat_by_the_lowest_three_branches_in_100_nm_grains": 73, "lattice_thermal_diffusivity_mm2_per_s": 2.0, "isochoric_heat_capacity_MJ_per_m3_K": 1.79, "heat_carriers": {"median_free_path_nm": 43, "median_speed_km_per_s": 2.2, "median_lifetime_ps": 16, "percent_of_heat_capacity_that_carries_half_the_heat": 0.82}, "frequency_below_which_heat_is_carried_cm-1": {"50%": 41, "90%": 98}, "percent_of_heat_by_frequency_cm-1": {"0 to 20": 13, "20 to 40": 36, "40 to 60": 26, "60 to 80": 10, "80 to 100": 7, "100 to 120": 3, "120 to 140": 2, "over 140": 4}, "percent_of_heat_by_branch": {"1": 28, "2": 27, "3": 27, "4": 2, "5": 2, "6": 2, "7 to 33": 12}, "modes_that_carry_the_most_heat": [{"branch": 3, "at": "q = (1/9, 0, 0)", "equivalent_wavevectors": 4, "frequency_cm-1": 25, "speed_km_per_s": 4.3, "lifetime_ps": 52, "percent_of_heat": 4.4}, {"branch": 3, "at": "q = (1/9, 0, 1/5)", "equivalent_wavevectors": 8, "frequency_cm-1": 36, "speed_km_per_s": 4.3, "lifetime_ps": 29, "percent_of_heat": 4.2}, {"branch": 2, "at": "q = (1/9, 0, 0)", "equivalent_wavevectors": 4, "frequency_cm-1": 15, "speed_km_per_s": 2.5, "lifetime_ps": 100, "percent_of_heat": 3.1}, {"branch": 1, "at": "q = (1/9, 0, 0)", "equivalent_wavevectors": 4, "frequency_cm-1": 14, "speed_km_per_s": 2.4, "lifetime_ps": 100, "percent_of_heat": 2.9}, {"branch": 1, "at": "q = (1/9, 0, 1/5)", "equivalent_wavevectors": 8, "frequency_cm-1": 16, "speed_km_per_s": 2.0, "lifetime_ps": 84, "percent_of_heat": 2.7}, {"branch": 2, "at": "q = (1/9, 0, 1/5)", "equivalent_wavevectors": 8, "frequency_cm-1": 20, "speed_km_per_s": 2.5, "lifetime_ps": 56, "percent_of_heat": 2.6}, {"branch": 3, "at": "q = (0, 0, 1/5)", "equivalent_wavevectors": 2, "frequency_cm-1": 23, "speed_km_per_s": 4.3, "lifetime_ps": 70, "percent_of_heat": 2.6}, {"branch": 3, "at": "q = (1/9, 1/9, 1/5)", "equivalent_wavevectors": 8, "frequency_cm-1": 45, "speed_km_per_s": 4.3, "lifetime_ps": 17, "percent_of_heat": 2.2}], "heat_capacity_weighted_anharmonic_linewidth_percent_of_frequency": 1.3, "cubic_forces_at_classical_thermal_displacements_percent_of_harmonic": 21, "four_phonon_percent_of_heat_carrying_phonons_scattering": 6, "tunnelling_percent_of_conductivity": 4}, "structure": {"cell": {"a": 6.337, "c": 12.507}, "sites": [["Hf", "2a", 0, 0, 0], ["Zr", "4d", 0, 0.5, 0.25], ["Pd", "8i", 0.2389, 0.2389, 0.128], ["Sb", "4c", 0, 0.5, 0], ["Sb", "4e", 0, 0, 0.2605]], "relaxed_in": "r²SCAN", "starting_structure": "a calculated one from the Open Quantum Materials Database"}, "ground_state": {"method": "r²SCAN", "program": "dft", "energy_above_hull_meV_per_atom": 0, "magnetic_order": "none"}, "notes_on_the_results": {"notes": ["The conductivity would be 7% higher without four-phonon scattering, and unchanged in the relaxation-time approximation.", "Our own correction for the longest sound waves, which phono3py's mesh samples poorly, gives 13% of the conductivity.", "The grains' walls are taken to scatter every phonon. The conductivity in grains includes 0.15 W/(m K) of tunnelling, which was calculated again with the walls' scattering added to the modes' widths.", "Tunnelling isn't calculated again for the mean values without four-phonon scattering and with one isotope of each element, but is held at 0.15 W/(m K).", "By the fitted force constants, the lowest optical mode at Γ is 93 cm⁻¹, moving the atoms mostly perpendicular to c, with 62% of its kinetic energy on Sb (54% on Sb1) and 31% on Pd; and the lowest mode of the waves that double the cell, at q = (1/2, 0, 1/2), is 53 cm⁻¹, with 38% of its kinetic energy on Sb (21% on Sb1 and 17% on Sb2), 33% on Pd and 20% on Hf. A mode can be low because its atoms are heavy, so these shares needn't show which atom is held most loosely.", "A separate calculation of its harmonic spectrum, by frozen waves, found no imaginary mode at its own wavevectors.", "The remaining notes are on the crystal's structure and ground state.", "Without spin–orbit coupling, a narrow gap in r²SCAN of a compound of Sb, Te, Hg or Tl can be too wide as well as too narrow."]}, "run_times": {"this_property": ["Drawing of randomly displaced supercells: 2 s on 4 vCPUs (AMD EPYC).", "r²SCAN single point, 118 runs: from 10 s (33 atoms, 12 k-points) to 51 s (55 atoms, 16 k-points) on 16 vCPUs (AMD EPYC), summing to 44 min.", "r²SCAN single point, 12 runs (33 atoms, 9 k-points): 30 to 36 s each on 4 vCPUs (AMD EPYC), summing to 6.7 min.", "r²SCAN DFPT permittivity and Born charges with their ground state (11 atoms, 5×5×5 k-mesh, further k-points of its own for the field's response): 37 s on 16 vCPUs (AMD EPYC).", "phono3py and FourPhonon, phonon Boltzmann transport with three-phonon scattering and randomly sampled four-phonon processes, after a fit of force constants to given forces (11 atoms, 810 three-phonon q-points): 3.0 min on 16 vCPUs (AMD EPYC).", "Together these used 13 vCPU-hours."]}}